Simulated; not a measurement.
{"material": "amorphous Ga₀.₈Sr₀.₂O₁.₄ on 4H-SiC", "family": "amorphous insulators on GaN and silicon carbide", "design": {"channel": "4H-SiC", "host": "Ga", "guest": "Sr", "share": 0.2, "nitrogen": 0}, "what": "one periodic stack of amorphous Ga₀.₈Sr₀.₂O₁.₄ and 4H-SiC(0001), with two interfaces", "formula": "Ga36Sr9C120H24O75Si120", "method": "Quenched from the melt with the learned potential PET-MAD, and partly relaxed in r²SCAN with the channel's inner planes held. The barriers use this stack's line-up, HSE06 edges for the channel, and dielectric-dependent PBE0 edges for the vibrating glass. The channel is two mirrored halves, whose backs are capped with hydrogen and face each other across a gap.", "check_against_measurements": {"summary": "Barriers for holes were compared with 18 photoemission values from three groups, mostly of simple oxides on GaN. A change of insulator within one group's values was 0.63 eV off, against 1.03 eV for predicting no change, but among the metal oxides alone it was hardly better than predicting no change. Barriers for electrons failed the same check (1.6 eV off, no better than no change), and oxynitrides, the interface's own dipole and the other properties are unchecked.", "properties": {"barrier for holes": {"bar": "missed, with an error in a change of 0.63 eV, where 0.5 was allowed and predicting no change gives 1.03", "least_change_taken_as_resolved": "0.65 eV"}}, "failed": {"barrier for electrons": "an error in a change of 1.63 eV, against a bar of 0.50 and 1.60 for predicting no change"}}, "known_limit": "Against 12 measured cases on GaN and SiC, ten of this method's conduction edges were within about 0.8 eV, as often high as low. MgO's was about 3 eV too low, and that of an oxide of Al and Ti 1.5 eV too high. So a change in the barrier for electrons between insulators was no better than predicting none.", "caveats": ["By our own rule, a cell is partly crystallised if its cations' strongest Bragg peak is over half a perfect crystal's. Glassy ones have 0.15 to 0.4 of it, and some lie between.", "The hybrid's gaps of these glasses can miss those of real films by about 2 eV either way. Silica's is 9.9 eV against a measured 8.9 (Afanas'ev and Stesmans, 2000), and MgO's barriers on GaN are 2.3 eV for holes and 0.1 for electrons, against a measured 1.2 and 2.8 (Supardan and colleagues, 2019)."], "quench_ps": 13.8, "partly_crystallised": false, "strongest_bragg_peak_of_the_cations": 0.176, "barriers_ev": {"electrons": -0.177, "holes": 2.197}, "r2scan_gap_at_one_k_point_ev": 2.428, "largest_force_left_ev_angstrom": 0.109, "structure_from_learned_potential": {"lattice_angstrom": [[9.228, 5.328, 0.0], [-9.228, 5.328, 0.0], [0.0, 0.0, 47.079]], "sites_fractional": [["Si", 0.9996, 0.5016, 0.5821], ["Si", 0.1693, 0.8341, 0.5824], ["Si", 0.9998, 0.0022, 0.5821], ["Si", 0.1648, 0.3365, 0.5812], ["Si", 0.3357, 0.6683, 0.5805], ["Si", 0.3306, 0.169, 0.5801], ["Si", 0.5001, 0.5039, 0.5825], ["Si", 0.6646, 0.835, 0.5831], ["Si", 0.5019, 0.0052, 0.5826], ["Si", 0.6676, 0.3429, 0.5843], ["Si", 0.8342, 0.6726, 0.5818], ["Si", 0.8337, 0.1707, 0.5831], ["C", 0.1677, 0.6678, 0.5685], ["C", 0.334, 0.0017, 0.569], ["C", 0.1639, 0.1687, 0.5677], ["C", 0.3344, 0.5017, 0.5684], ["C", 0.5009, 0.8374, 0.5688], ["C", 0.5006, 0.3375, 0.5692], ["C", 0.666, 0.6702, 0.5689], ["C", 0.8317, 0.0012, 0.5697], ["C", 0.6675, 0.1738, 0.5699], ["C", 0.8337, 0.5042, 0.5693], ["C", 0.003, 0.8367, 0.5692], ["C", 0.9981, 0.3353, 0.5687], ["Si", 0.1666, 0.6667, 0.5285], ["Si", 0.3335, 0.9999, 0.5287], ["Si", 0.1657, 0.1668, 0.5282], ["Si", 0.3337, 0.5, 0.5284], ["Si", 0.5005, 0.8343, 0.5286], ["Si", 0.5007, 0.3344, 0.5289], ["Si", 0.6664, 0.6674, 0.5288], ["Si", 0.8328, 0.0, 0.5291], ["Si", 0.6669, 0.1685, 0.5293], ["Si", 0.833, 0.5001, 0.529], ["Si", 0.0006, 0.8339, 0.5288], ["Si", 0.9992, 0.3333, 0.5287], ["C", 0.1667, 0.5, 0.5154], ["C", 0.3333, 0.8333, 0.5154], ["C", 0.1667, 1.0, 0.5154], ["C", 0.3333, 0.3333, 0.5154], ["C", 0.5, 0.6667, 0.5154], ["C", 0.5, 0.1667, 0.5154], ["C", 0.6667, 0.5, 0.5154], ["C", 0.8333, 0.8333, 0.5154], ["C", 0.6667, 1.0, 0.5154], ["C", 0.8333, 0.3333, 0.5154], ["C", 0.0, 0.6667, 0.5154], ["C", 0.0, 0.1667, 0.5154], ["Si", 0.1667, 0.5, 0.4751], ["Si", 0.3333, 0.8333, 0.4751], ["Si", 0.1667, 1.0, 0.4751], ["Si", 0.3333, 0.3333, 0.4751], ["Si", 0.5, 0.6667, 0.4751], ["Si", 0.5, 0.1667, 0.4751], ["Si", 0.6667, 0.5, 0.4751], ["Si", 0.8333, 0.8333, 0.4751], ["Si", 0.6667, 1.0, 0.4751], ["Si", 0.8333, 0.3333, 0.4751], ["Si", 0.0, 0.6667, 0.4751], ["Si", 0.0, 0.1667, 0.4751], ["C", 0.1667, 0.6667, 0.4617], ["C", 0.3333, 0.0, 0.4617], ["C", 0.1667, 0.1667, 0.4617], ["C", 0.3333, 0.5, 0.4617], ["C", 0.5, 0.8333, 0.4617], ["C", 0.5, 0.3333, 0.4617], ["C", 0.6667, 0.6667, 0.4617], ["C", 0.8333, 0.0, 0.4617], ["C", 0.6667, 0.1667, 0.4617], ["C", 0.8333, 0.5, 0.4617], ["C", 0.0, 0.8333, 0.4617], ["C", 0.0, 0.3333, 0.4617], ["Si", 0.1667, 0.6667, 0.4216], ["Si", 0.3333, 0.0, 0.4216], ["Si", 0.1667, 0.1667, 0.4216], ["Si", 0.3333, 0.5, 0.4216], ["Si", 0.5, 0.8333, 0.4216], ["Si", 0.5, 0.3333, 0.4216], ["Si", 0.6667, 0.6667, 0.4216], ["Si", 0.8333, 0.0, 0.4216], ["Si", 0.6667, 0.1667, 0.4216], ["Si", 0.8333, 0.5, 0.4216], ["Si", 0.0, 0.8333, 0.4216], ["Si", 0.0, 0.3333, 0.4216], ["C", 1.0, 0.5, 0.4084], ["C", 0.1667, 0.8333, 0.4084], ["C", 0.0, 0.0, 0.4084], ["C", 0.1667, 0.3333, 0.4084], ["C", 0.3333, 0.6667, 0.4084], ["C", 0.3333, 0.1667, 0.4084], ["C", 0.5, 0.5, 0.4084], ["C", 0.6667, 0.8333, 0.4084], ["C", 0.5, 1.0, 0.4084], ["C", 0.6667, 0.3333, 0.4084], ["C", 0.8333, 0.6667, 0.4084], ["C", 0.8333, 0.1667, 0.4084], ["Si", 1.0, 0.5, 0.3682], ["Si", 0.1667, 0.8333, 0.3682], ["Si", 0.0, 0.0, 0.3682], ["Si", 0.1667, 0.3333, 0.3682], ["Si", 0.3333, 0.6667, 0.3682], ["Si", 0.3333, 0.1667, 0.3682], ["Si", 0.5, 0.5, 0.3682], ["Si", 0.6667, 0.8333, 0.3682], ["Si", 0.5, 1.0, 0.3682], ["Si", 0.6667, 0.3333, 0.3682], ["Si", 0.8333, 0.6667, 0.3682], ["Si", 0.8333, 0.1667, 0.3682], ["C", 0.1667, 0.6667, 0.3548], ["C", 0.3333, 0.0, 0.3548], ["C", 0.1667, 0.1667, 0.3548], ["C", 0.3333, 0.5, 0.3548], ["C", 0.5, 0.8333, 0.3548], ["C", 0.5, 0.3333, 0.3548], ["C", 0.6667, 0.6667, 0.3548], ["C", 0.8333, 0.0, 0.3548], ["C", 0.6667, 0.1667, 0.3548], ["C", 0.8333, 0.5, 0.3548], ["C", 0.0, 0.8333, 0.3548], ["C", 0.0, 0.3333, 0.3548], ["H", 0.1667, 0.6667, 0.332], ["H", 0.3333, 0.0, 0.332], ["H", 0.1667, 0.1667, 0.332], ["H", 0.3333, 0.5, 0.332], ["H", 0.5, 0.8333, 0.332], ["H", 0.5, 0.3333, 0.332], ["H", 0.6667, 0.6667, 0.332], ["H", 0.8333, 0.0, 0.332], ["H", 0.6667, 0.1667, 0.332], ["H", 0.8333, 0.5, 0.332], ["H", 0.0, 0.8333, 0.332], ["H", 0.0, 0.3333, 0.332], ["Si", 0.9942, 0.4981, 0.9983], ["Si", 0.1648, 0.832, 0.9996], ["Si", 0.0047, 0.0038, 0.9989], ["Si", 0.1687, 0.3349, 0.9995], ["Si", 0.3327, 0.6642, 0.0009], ["Si", 0.3345, 0.1674, 0.0005], ["Si", 0.5, 0.5001, 0.0015], ["Si", 0.6694, 0.836, 0.0005], ["Si", 0.4989, 0.9982, 0.001], ["Si", 0.6659, 0.3335, 0.0014], ["Si", 0.8331, 0.6662, 0.9993], ["Si", 0.8348, 0.168, 0.9998], ["C", 0.1641, 0.6642, 0.0127], ["C", 0.333, 0.9993, 0.0131], ["C", 0.1689, 0.1691, 0.0133], ["C", 0.333, 0.4998, 0.0138], ["C", 0.4998, 0.8326, 0.0137], ["C", 0.4998, 0.333, 0.0142], ["C", 0.6677, 0.6681, 0.0131], ["C", 0.8367, 0.0024, 0.0132], ["C", 0.6659, 0.1652, 0.0132], ["C", 0.8325, 0.5004, 0.0136], ["C", 0.9996, 0.8339, 0.0125], ["C", 0.0011, 0.3349, 0.0123], ["Si", 0.1656, 0.6659, 0.0531], ["Si", 0.3332, 0.9998, 0.0535], ["Si", 0.1668, 0.1671, 0.0534], ["Si", 0.3329, 0.4997, 0.0538], ["Si", 0.5, 0.8333, 0.0538], ["Si", 0.4998, 0.3332, 0.0539], ["Si", 0.6673, 0.6672, 0.0534], ["Si", 0.8344, 0.0006, 0.0533], ["Si", 0.6665, 0.1661, 0.0536], ["Si", 0.8336, 0.5005, 0.0535], ["Si", 0.9998, 0.8334, 0.053], ["Si", 0.0003, 0.3337, 0.053], ["C", 0.1667, 0.5, 0.0667], ["C", 0.3333, 0.8333, 0.0667], ["C", 0.1667, 1.0, 0.0667], ["C", 0.3333, 0.3333, 0.0667], ["C", 0.5, 0.6667, 0.0667], ["C", 0.5, 0.1667, 0.0667], ["C", 0.6667, 0.5, 0.0667], ["C", 0.8333, 0.8333, 0.0667], ["C", 0.6667, 1.0, 0.0667], ["C", 0.8333, 0.3333, 0.0667], ["C", 0.0, 0.6667, 0.0667], ["C", 0.0, 0.1667, 0.0667], ["Si", 0.1667, 0.5, 0.107], ["Si", 0.3333, 0.8333, 0.107], ["Si", 0.1667, 1.0, 0.107], ["Si", 0.3333, 0.3333, 0.107], ["Si", 0.5, 0.6667, 0.107], ["Si", 0.5, 0.1667, 0.107], ["Si", 0.6667, 0.5, 0.107], ["Si", 0.8333, 0.8333, 0.107], ["Si", 0.6667, 1.0, 0.107], ["Si", 0.8333, 0.3333, 0.107], ["Si", 0.0, 0.6667, 0.107], ["Si", 0.0, 0.1667, 0.107], ["C", 0.1667, 0.6667, 0.1204], ["C", 0.3333, 0.0, 0.1204], ["C", 0.1667, 0.1667, 0.1204], ["C", 0.3333, 0.5, 0.1204], ["C", 0.5, 0.8333, 0.1204], ["C", 0.5, 0.3333, 0.1204], ["C", 0.6667, 0.6667, 0.1204], ["C", 0.8333, 0.0, 0.1204], ["C", 0.6667, 0.1667, 0.1204], ["C", 0.8333, 0.5, 0.1204], ["C", 0.0, 0.8333, 0.1204], ["C", 0.0, 0.3333, 0.1204], ["Si", 0.1667, 0.6667, 0.1605], ["Si", 0.3333, 0.0, 0.1605], ["Si", 0.1667, 0.1667, 0.1605], ["Si", 0.3333, 0.5, 0.1605], ["Si", 0.5, 0.8333, 0.1605], ["Si", 0.5, 0.3333, 0.1605], ["Si", 0.6667, 0.6667, 0.1605], ["Si", 0.8333, 0.0, 0.1605], ["Si", 0.6667, 0.1667, 0.1605], ["Si", 0.8333, 0.5, 0.1605], ["Si", 0.0, 0.8333, 0.1605], ["Si", 0.0, 0.3333, 0.1605], ["C", 1.0, 0.5, 0.1737], ["C", 0.1667, 0.8333, 0.1737], ["C", 0.0, 0.0, 0.1737], ["C", 0.1667, 0.3333, 0.1737], ["C", 0.3333, 0.6667, 0.1737], ["C", 0.3333, 0.1667, 0.1737], ["C", 0.5, 0.5, 0.1737], ["C", 0.6667, 0.8333, 0.1737], ["C", 0.5, 1.0, 0.1737], ["C", 0.6667, 0.3333, 0.1737], ["C", 0.8333, 0.6667, 0.1737], ["C", 0.8333, 0.1667, 0.1737], ["Si", 1.0, 0.5, 0.2139], ["Si", 0.1667, 0.8333, 0.2139], ["Si", 0.0, 0.0, 0.2139], ["Si", 0.1667, 0.3333, 0.2139], ["Si", 0.3333, 0.6667, 0.2139], ["Si", 0.3333, 0.1667, 0.2139], ["Si", 0.5, 0.5, 0.2139], ["Si", 0.6667, 0.8333, 0.2139], ["Si", 0.5, 1.0, 0.2139], ["Si", 0.6667, 0.3333, 0.2139], ["Si", 0.8333, 0.6667, 0.2139], ["Si", 0.8333, 0.1667, 0.2139], ["C", 0.1667, 0.6667, 0.2273], ["C", 0.3333, 0.0, 0.2273], ["C", 0.1667, 0.1667, 0.2273], ["C", 0.3333, 0.5, 0.2273], ["C", 0.5, 0.8333, 0.2273], ["C", 0.5, 0.3333, 0.2273], ["C", 0.6667, 0.6667, 0.2273], ["C", 0.8333, 0.0, 0.2273], ["C", 0.6667, 0.1667, 0.2273], ["C", 0.8333, 0.5, 0.2273], ["C", 0.0, 0.8333, 0.2273], ["C", 0.0, 0.3333, 0.2273], ["H", 0.1667, 0.6667, 0.2501], ["H", 0.3333, 0.0, 0.2501], ["H", 0.1667, 0.1667, 0.2501], ["H", 0.3333, 0.5, 0.2501], ["H", 0.5, 0.8333, 0.2501], ["H", 0.5, 0.3333, 0.2501], ["H", 0.6667, 0.6667, 0.2501], ["H", 0.8333, 0.0, 0.2501], ["H", 0.6667, 0.1667, 0.2501], ["H", 0.8333, 0.5, 0.2501], ["H", 0.0, 0.8333, 0.2501], ["H", 0.0, 0.3333, 0.2501], ["O", 0.0094, 0.5072, 0.6169], ["Ga", 0.8541, 0.6257, 0.7049], ["O", 0.3008, 0.9443, 0.8365], ["O", 0.9644, 0.7874, 0.82], ["O", 0.9468, 0.5744, 0.9097], ["O", 0.8859, 0.4712, 0.7807], ["O", 0.353, 0.3278, 0.9233], ["O", 0.6663, 0.367, 0.6195], ["O", 0.0218, 0.0459, 0.7752], ["O", 0.4319, 0.3626, 0.7031], ["O", 0.4423, 0.7932, 0.6664], ["O", 0.056, 0.1517, 0.9135], ["O", 0.48, 0.2493, 0.8564], ["Ga", 0.3929, 0.6916, 0.8979], ["Sr", 0.8488, 0.0336, 0.7165], ["Ga", 0.1783, 0.1753, 0.9434], ["O", 0.9337, 0.2308, 0.8094], ["O", 0.6494, 0.8355, 0.6186], ["Ga", 0.6707, 0.0064, 0.6351], ["O", 0.3928, 0.5923, 0.7175], ["O", 0.1795, 0.3404, 0.964], ["Ga", 0.5088, 0.3444, 0.9452], ["O", 0.1616, 0.1299, 0.8519], ["O", 0.512, 0.0117, 0.6176], ["Ga", 0.503, 0.1486, 0.7821], ["Ga", 0.8699, 0.0505, 0.7958], ["Ga", 0.792, 0.3594, 0.7471], ["Sr", 0.4491, 0.8302, 0.8207], ["Sr", 0.8146, 0.8182, 0.9261], ["O", 0.8306, 0.6606, 0.9645], ["O", 0.6592, 0.4413, 0.9191], ["Ga", 0.2121, 0.1592, 0.7696], ["Ga", 0.8776, 0.5544, 0.8702], ["O", 0.2671, 0.0797, 0.738], ["Ga", 0.0666, 0.3388, 0.7421], ["O", 0.0702, 0.771, 0.7582], ["O", 0.8718, 0.4715, 0.7163], ["Ga", 0.1273, 0.7833, 0.8291], ["O", 0.7551, 0.9494, 0.7649], ["Ga", 0.176, 0.6578, 0.6331], ["O", 0.8313, 0.6844, 0.6162], ["Ga", 0.8512, 0.34, 0.8105], ["O", 0.8251, 0.1677, 0.965], ["Ga", 0.0592, 0.0466, 0.8832], ["O", 0.0232, 0.0184, 0.9646], ["O", 0.8529, 0.9314, 0.8742], ["Sr", 0.8463, 0.7718, 0.7733], ["Ga", 0.6848, 0.5479, 0.6391], ["O", 0.1752, 0.8316, 0.965], ["Ga", 0.0824, 0.6231, 0.774], ["O", 0.2018, 0.165, 0.6674], ["Ga", 0.3392, 0.5528, 0.7555], ["Sr", 0.011, 0.8318, 0.6523], ["O", 0.0697, 0.9006, 0.9039], ["Ga", 0.3114, 0.1206, 0.8367], ["O", 0.2396, 0.5157, 0.9101], ["O", 0.3347, 0.6617, 0.6159], ["O", 0.2357, 0.3442, 0.7593], ["O", 0.8212, 0.384, 0.8503], ["Ga", 0.2512, 0.3348, 0.687], ["O", 0.9695, 0.4874, 0.9637], ["O", 0.6484, 0.2385, 0.8083], ["O", 0.1557, 0.536, 0.7504], ["Ga", 0.2917, 0.6599, 0.691], ["Ga", 0.3601, 0.5064, 0.9394], ["O", 0.6055, 0.6327, 0.6661], ["Ga", 0.1727, 0.8705, 0.7265], ["O", 0.3159, 0.1659, 0.6145], ["O", 0.4912, 0.4907, 0.9669], ["O", 0.8703, 0.2393, 0.746], ["O", 0.8279, 0.1663, 0.6179], ["O", 0.301, 0.5033, 0.6668], ["Ga", 0.5625, 0.8818, 0.7579], ["O", 0.509, 0.5186, 0.6179], ["O", 0.7617, 0.6348, 0.8652], ["Ga", 0.4634, 0.6462, 0.6442], ["O", 0.3402, 0.1754, 0.9653], ["Ga", 0.3223, 0.8176, 0.9497], ["O", 0.4698, 0.6993, 0.7763], ["O", 0.5191, 0.6547, 0.9191], ["O", 0.6759, 0.8505, 0.9659], ["O", 0.076, 0.6806, 0.8636], ["Ga", 0.6273, 0.2181, 0.8481], ["Ga", 0.4445, 0.2113, 0.7211], ["Sr", 0.997, 0.3392, 0.9238], ["O", 0.587, 0.2712, 0.7501], ["O", 0.4864, 0.1139, 0.6954], ["Ga", 0.1175, 0.7623, 0.8994], ["O", 0.0074, 0.8196, 0.7039], ["Ga", 0.1638, 0.1799, 0.631], ["O", 0.1617, 0.333, 0.6157], ["Sr", 0.903, 0.3786, 0.6644], ["O", 0.1748, 0.8206, 0.6175], ["O", 0.4964, 0.9826, 0.9646], ["Sr", 0.5108, 0.4668, 0.8812], ["Ga", 0.838, 0.8071, 0.8437], ["O", 0.6937, 0.0709, 0.6713], ["O", 0.7087, 0.0096, 0.9122], ["O", 0.5956, 0.9022, 0.7202], ["Ga", 0.5093, 0.9521, 0.6933], ["O", 0.3351, 0.6622, 0.9655], ["O", 0.6333, 0.0548, 0.8527], ["Ga", 0.8229, 0.5089, 0.943], ["O", 0.1252, 0.6257, 0.6701], ["O", 0.0099, 0.0081, 0.6172], ["Ga", 0.5473, 0.5728, 0.7035], ["O", 0.6604, 0.3375, 0.9666], ["Sr", 0.4752, 0.1774, 0.6489], ["Ga", 0.6816, 0.9489, 0.8749], ["O", 0.4742, 0.9688, 0.7765], ["O", 0.5106, 0.7673, 0.8673], ["O", 0.3053, 0.8051, 0.9112], ["O", 0.3053, 0.8236, 0.7119], ["O", 0.3482, 0.1701, 0.7962], ["O", 0.8121, 0.5584, 0.6672], ["O", 0.762, 0.8806, 0.8182], ["Ga", 0.6733, 0.0061, 0.9486], ["O", 0.7109, 0.6402, 0.725], ["O", 0.0792, 0.2876, 0.7052], ["O", 0.1746, 0.6688, 0.8078]]}, "structure_after_r2scan": {"lattice_angstrom": [[9.228, 5.328, 0.0], [-9.228, 5.328, 0.0], [0.0, 0.0, 47.079]], "sites_fractional": [["Si", 0.999, 0.4998, 0.5819], ["Si", 0.1685, 0.8321, 0.5827], ["Si", 0.9991, 0.0001, 0.5819], ["Si", 0.1641, 0.3339, 0.5813], ["Si", 0.335, 0.6656, 0.5807], ["Si", 0.3308, 0.1676, 0.5801], ["Si", 0.4992, 0.5015, 0.582], ["Si", 0.6649, 0.833, 0.5828], ["Si", 0.5012, 0.0023, 0.5826], ["Si", 0.6663, 0.3396, 0.5839], ["Si", 0.8332, 0.67, 0.5818], ["Si", 0.8332, 0.1688, 0.583], ["C", 0.1675, 0.6664, 0.5687], ["C", 0.3335, 1.0, 0.5692], ["C", 0.164, 0.167, 0.5677], ["C", 0.3332, 0.4995, 0.5684], ["C", 0.4999, 0.8347, 0.5688], ["C", 0.5, 0.3353, 0.5689], ["C", 0.6657, 0.6681, 0.5687], ["C", 0.8319, 0.0002, 0.5695], ["C", 0.6669, 0.1712, 0.5698], ["C", 0.8331, 0.5022, 0.5693], ["C", 0.0022, 0.8345, 0.5693], ["C", 0.9979, 0.3337, 0.5687], ["Si", 0.1668, 0.6667, 0.5286], ["Si", 0.3334, 0.9994, 0.5288], ["Si", 0.1657, 0.1666, 0.5282], ["Si", 0.3335, 0.4996, 0.5284], ["Si", 0.5002, 0.8337, 0.5287], ["Si", 0.5005, 0.334, 0.5287], ["Si", 0.6663, 0.6671, 0.5287], ["Si", 0.8329, 1.0, 0.529], ["Si", 0.6668, 0.1681, 0.5293], ["Si", 0.8329, 0.4998, 0.529], ["Si", 0.0006, 0.8335, 0.5289], ["Si", 0.9991, 0.333, 0.5287], ["C", 0.1667, 0.5, 0.5154], ["C", 0.3333, 0.8333, 0.5154], ["C", 0.1667, 1.0, 0.5154], ["C", 0.3333, 0.3333, 0.5154], ["C", 0.5, 0.6667, 0.5154], ["C", 0.5, 0.1667, 0.5154], ["C", 0.6667, 0.5, 0.5154], ["C", 0.8333, 0.8333, 0.5154], ["C", 0.6667, 1.0, 0.5154], ["C", 0.8333, 0.3333, 0.5154], ["C", 0.0, 0.6667, 0.5154], ["C", 0.0, 0.1667, 0.5154], ["Si", 0.1667, 0.5, 0.4751], ["Si", 0.3333, 0.8333, 0.4751], ["Si", 0.1667, 1.0, 0.4751], ["Si", 0.3333, 0.3333, 0.4751], ["Si", 0.5, 0.6667, 0.4751], ["Si", 0.5, 0.1667, 0.4751], ["Si", 0.6667, 0.5, 0.4751], ["Si", 0.8333, 0.8333, 0.4751], ["Si", 0.6667, 1.0, 0.4751], ["Si", 0.8333, 0.3333, 0.4751], ["Si", 0.0, 0.6667, 0.4751], ["Si", 0.0, 0.1667, 0.4751], ["C", 0.1667, 0.6667, 0.4617], ["C", 0.3333, 0.0, 0.4617], ["C", 0.1667, 0.1667, 0.4617], ["C", 0.3333, 0.5, 0.4617], ["C", 0.5, 0.8333, 0.4617], ["C", 0.5, 0.3333, 0.4617], ["C", 0.6667, 0.6667, 0.4617], ["C", 0.8333, 0.0, 0.4617], ["C", 0.6667, 0.1667, 0.4617], ["C", 0.8333, 0.5, 0.4617], ["C", 0.0, 0.8333, 0.4617], ["C", 0.0, 0.3333, 0.4617], ["Si", 0.1667, 0.6667, 0.4216], ["Si", 0.3333, 0.0, 0.4216], ["Si", 0.1667, 0.1667, 0.4216], ["Si", 0.3333, 0.5, 0.4216], ["Si", 0.5, 0.8333, 0.4216], ["Si", 0.5, 0.3333, 0.4216], ["Si", 0.6667, 0.6667, 0.4216], ["Si", 0.8333, 0.0, 0.4216], ["Si", 0.6667, 0.1667, 0.4216], ["Si", 0.8333, 0.5, 0.4216], ["Si", 0.0, 0.8333, 0.4216], ["Si", 0.0, 0.3333, 0.4216], ["C", 1.0, 0.5, 0.4084], ["C", 0.1667, 0.8333, 0.4084], ["C", 0.0, 0.0, 0.4084], ["C", 0.1667, 0.3333, 0.4084], ["C", 0.3333, 0.6667, 0.4084], ["C", 0.3333, 0.1667, 0.4084], ["C", 0.5, 0.5, 0.4084], ["C", 0.6667, 0.8333, 0.4084], ["C", 0.5, 1.0, 0.4084], ["C", 0.6667, 0.3333, 0.4084], ["C", 0.8333, 0.6667, 0.4084], ["C", 0.8333, 0.1667, 0.4084], ["Si", 1.0, 0.5, 0.3682], ["Si", 0.1667, 0.8333, 0.3682], ["Si", 0.0, 0.0, 0.3682], ["Si", 0.1667, 0.3333, 0.3682], ["Si", 0.3333, 0.6667, 0.3682], ["Si", 0.3333, 0.1667, 0.3682], ["Si", 0.5, 0.5, 0.3682], ["Si", 0.6667, 0.8333, 0.3682], ["Si", 0.5, 1.0, 0.3682], ["Si", 0.6667, 0.3333, 0.3682], ["Si", 0.8333, 0.6667, 0.3682], ["Si", 0.8333, 0.1667, 0.3682], ["C", 0.1667, 0.6667, 0.3548], ["C", 0.3333, 0.0, 0.3548], ["C", 0.1667, 0.1667, 0.3548], ["C", 0.3333, 0.5, 0.3548], ["C", 0.5, 0.8333, 0.3548], ["C", 0.5, 0.3333, 0.3548], ["C", 0.6667, 0.6667, 0.3548], ["C", 0.8333, 0.0, 0.3548], ["C", 0.6667, 0.1667, 0.3548], ["C", 0.8333, 0.5, 0.3548], ["C", 0.0, 0.8333, 0.3548], ["C", 0.0, 0.3333, 0.3548], ["H", 0.1667, 0.6667, 0.332], ["H", 0.3333, 0.0, 0.332], ["H", 0.1667, 0.1667, 0.332], ["H", 0.3333, 0.5, 0.332], ["H", 0.5, 0.8333, 0.332], ["H", 0.5, 0.3333, 0.332], ["H", 0.6667, 0.6667, 0.332], ["H", 0.8333, 0.0, 0.332], ["H", 0.6667, 0.1667, 0.332], ["H", 0.8333, 0.5, 0.332], ["H", 0.0, 0.8333, 0.332], ["H", 0.0, 0.3333, 0.332], ["Si", 0.9943, 0.496, 0.9985], ["Si", 0.165, 0.8303, 0.9995], ["Si", 0.0039, 0.0016, 0.9988], ["Si", 0.1684, 0.3328, 0.9995], ["Si", 0.3327, 0.6624, 0.0009], ["Si", 0.3343, 0.1653, 0.0006], ["Si", 0.5001, 0.4982, 0.0015], ["Si", 0.6688, 0.8335, 0.0005], ["Si", 0.4989, 0.9965, 0.0009], ["Si", 0.6656, 0.3316, 0.0015], ["Si", 0.833, 0.6639, 0.9993], ["Si", 0.834, 0.1657, 0.9997], ["C", 0.1643, 0.6627, 0.0126], ["C", 0.333, 0.9978, 0.0131], ["C", 0.1684, 0.1671, 0.0133], ["C", 0.333, 0.4981, 0.0137], ["C", 0.4996, 0.831, 0.0137], ["C", 0.4996, 0.3314, 0.0143], ["C", 0.6675, 0.6661, 0.0131], ["C", 0.8361, 0.0005, 0.0131], ["C", 0.6659, 0.1638, 0.0132], ["C", 0.8325, 0.4986, 0.0137], ["C", 0.9996, 0.8322, 0.0123], ["C", 0.0008, 0.3327, 0.0122], ["Si", 0.1656, 0.6655, 0.053], ["Si", 0.3332, 0.9995, 0.0534], ["Si", 0.1667, 0.1668, 0.0533], ["Si", 0.3328, 0.4994, 0.0537], ["Si", 0.4999, 0.8329, 0.0537], ["Si", 0.4997, 0.3329, 0.0539], ["Si", 0.6672, 0.6668, 0.0534], ["Si", 0.8343, 0.0003, 0.0532], ["Si", 0.6664, 0.1657, 0.0535], ["Si", 0.8335, 0.5002, 0.0535], ["Si", 0.9997, 0.833, 0.0529], ["Si", 0.0002, 0.3332, 0.0529], ["C", 0.1667, 0.5, 0.0667], ["C", 0.3333, 0.8333, 0.0667], ["C", 0.1667, 1.0, 0.0667], ["C", 0.3333, 0.3333, 0.0667], ["C", 0.5, 0.6667, 0.0667], ["C", 0.5, 0.1667, 0.0667], ["C", 0.6667, 0.5, 0.0667], ["C", 0.8333, 0.8333, 0.0667], ["C", 0.6667, 1.0, 0.0667], ["C", 0.8333, 0.3333, 0.0667], ["C", 0.0, 0.6667, 0.0667], ["C", 0.0, 0.1667, 0.0667], ["Si", 0.1667, 0.5, 0.107], ["Si", 0.3333, 0.8333, 0.107], ["Si", 0.1667, 1.0, 0.107], ["Si", 0.3333, 0.3333, 0.107], ["Si", 0.5, 0.6667, 0.107], ["Si", 0.5, 0.1667, 0.107], ["Si", 0.6667, 0.5, 0.107], ["Si", 0.8333, 0.8333, 0.107], ["Si", 0.6667, 1.0, 0.107], ["Si", 0.8333, 0.3333, 0.107], ["Si", 0.0, 0.6667, 0.107], ["Si", 0.0, 0.1667, 0.107], ["C", 0.1667, 0.6667, 0.1204], ["C", 0.3333, 0.0, 0.1204], ["C", 0.1667, 0.1667, 0.1204], ["C", 0.3333, 0.5, 0.1204], ["C", 0.5, 0.8333, 0.1204], ["C", 0.5, 0.3333, 0.1204], ["C", 0.6667, 0.6667, 0.1204], ["C", 0.8333, 0.0, 0.1204], ["C", 0.6667, 0.1667, 0.1204], ["C", 0.8333, 0.5, 0.1204], ["C", 0.0, 0.8333, 0.1204], ["C", 0.0, 0.3333, 0.1204], ["Si", 0.1667, 0.6667, 0.1605], ["Si", 0.3333, 0.0, 0.1605], ["Si", 0.1667, 0.1667, 0.1605], ["Si", 0.3333, 0.5, 0.1605], ["Si", 0.5, 0.8333, 0.1605], ["Si", 0.5, 0.3333, 0.1605], ["Si", 0.6667, 0.6667, 0.1605], ["Si", 0.8333, 0.0, 0.1605], ["Si", 0.6667, 0.1667, 0.1605], ["Si", 0.8333, 0.5, 0.1605], ["Si", 0.0, 0.8333, 0.1605], ["Si", 0.0, 0.3333, 0.1605], ["C", 1.0, 0.5, 0.1737], ["C", 0.1667, 0.8333, 0.1737], ["C", 0.0, 0.0, 0.1737], ["C", 0.1667, 0.3333, 0.1737], ["C", 0.3333, 0.6667, 0.1737], ["C", 0.3333, 0.1667, 0.1737], ["C", 0.5, 0.5, 0.1737], ["C", 0.6667, 0.8333, 0.1737], ["C", 0.5, 1.0, 0.1737], ["C", 0.6667, 0.3333, 0.1737], ["C", 0.8333, 0.6667, 0.1737], ["C", 0.8333, 0.1667, 0.1737], ["Si", 1.0, 0.5, 0.2139], ["Si", 0.1667, 0.8333, 0.2139], ["Si", 0.0, 0.0, 0.2139], ["Si", 0.1667, 0.3333, 0.2139], ["Si", 0.3333, 0.6667, 0.2139], ["Si", 0.3333, 0.1667, 0.2139], ["Si", 0.5, 0.5, 0.2139], ["Si", 0.6667, 0.8333, 0.2139], ["Si", 0.5, 1.0, 0.2139], ["Si", 0.6667, 0.3333, 0.2139], ["Si", 0.8333, 0.6667, 0.2139], ["Si", 0.8333, 0.1667, 0.2139], ["C", 0.1667, 0.6667, 0.2273], ["C", 0.3333, 0.0, 0.2273], ["C", 0.1667, 0.1667, 0.2273], ["C", 0.3333, 0.5, 0.2273], ["C", 0.5, 0.8333, 0.2273], ["C", 0.5, 0.3333, 0.2273], ["C", 0.6667, 0.6667, 0.2273], ["C", 0.8333, 0.0, 0.2273], ["C", 0.6667, 0.1667, 0.2273], ["C", 0.8333, 0.5, 0.2273], ["C", 0.0, 0.8333, 0.2273], ["C", 0.0, 0.3333, 0.2273], ["H", 0.1667, 0.6667, 0.2501], ["H", 0.3333, 0.0, 0.2501], ["H", 0.1667, 0.1667, 0.2501], ["H", 0.3333, 0.5, 0.2501], ["H", 0.5, 0.8333, 0.2501], ["H", 0.5, 0.3333, 0.2501], ["H", 0.6667, 0.6667, 0.2501], ["H", 0.8333, 0.0, 0.2501], ["H", 0.6667, 0.1667, 0.2501], ["H", 0.8333, 0.5, 0.2501], ["H", 0.0, 0.8333, 0.2501], ["H", 0.0, 0.3333, 0.2501], ["O", 0.008, 0.5051, 0.6166], ["Ga", 0.8536, 0.6064, 0.7044], ["O", 0.3015, 0.9252, 0.836], ["O", 0.9632, 0.7687, 0.8203], ["O", 0.9439, 0.5581, 0.9099], ["O", 0.8836, 0.4487, 0.7805], ["O", 0.3534, 0.3232, 0.9233], ["O", 0.6626, 0.3593, 0.6192], ["O", 0.0209, 0.0249, 0.7753], ["O", 0.4314, 0.3389, 0.7028], ["O", 0.4361, 0.7694, 0.6669], ["O", 0.061, 0.1453, 0.9127], ["O", 0.4759, 0.2319, 0.8568], ["Ga", 0.3928, 0.6849, 0.8984], ["Sr", 0.8471, 0.0112, 0.7156], ["Ga", 0.1779, 0.1695, 0.9436], ["O", 0.9288, 0.2092, 0.8085], ["O", 0.6532, 0.8331, 0.618], ["Ga", 0.6703, 0.9993, 0.6343], ["O", 0.389, 0.5676, 0.7177], ["O", 0.1794, 0.3364, 0.9639], ["Ga", 0.5083, 0.3397, 0.9455], ["O", 0.1533, 0.1005, 0.8515], ["O", 0.5111, 0.0068, 0.6176], ["Ga", 0.502, 0.1277, 0.7822], ["Ga", 0.8679, 0.0284, 0.7954], ["Ga", 0.7918, 0.3379, 0.7466], ["Sr", 0.4484, 0.8101, 0.8206], ["Sr", 0.8023, 0.8001, 0.9267], ["O", 0.8309, 0.6551, 0.9645], ["O", 0.6593, 0.4372, 0.9192], ["Ga", 0.2115, 0.1363, 0.77], ["Ga", 0.8765, 0.5381, 0.8705], ["O", 0.2663, 0.0565, 0.7386], ["Ga", 0.0647, 0.313, 0.7434], ["O", 0.0656, 0.7457, 0.7578], ["O", 0.8665, 0.4491, 0.7156], ["Ga", 0.1262, 0.7642, 0.8293], ["O", 0.7544, 0.9253, 0.7645], ["Ga", 0.1744, 0.6536, 0.6333], ["O", 0.8293, 0.6791, 0.6163], ["Ga", 0.8469, 0.3187, 0.8108], ["O", 0.8236, 0.1633, 0.9647], ["Ga", 0.0556, 0.0287, 0.8839], ["O", 0.0206, 0.0154, 0.9643], ["O", 0.8491, 0.9154, 0.8744], ["Sr", 0.8426, 0.7478, 0.7733], ["Ga", 0.6838, 0.5385, 0.6386], ["O", 0.176, 0.8296, 0.9649], ["Ga", 0.0795, 0.6, 0.7742], ["O", 0.1958, 0.1456, 0.6669], ["Ga", 0.337, 0.5297, 0.7558], ["Sr", 0.0066, 0.83, 0.6522], ["O", 0.0609, 0.8805, 0.9041], ["Ga", 0.3092, 0.0999, 0.8372], ["O", 0.2396, 0.5099, 0.9103], ["O", 0.3319, 0.654, 0.6162], ["O", 0.2356, 0.3219, 0.7605], ["O", 0.8185, 0.3676, 0.8503], ["Ga", 0.2493, 0.3122, 0.6881], ["O", 0.97, 0.4827, 0.9639], ["O", 0.6448, 0.2231, 0.8086], ["O", 0.1529, 0.5111, 0.7511], ["Ga", 0.2857, 0.6368, 0.6914], ["Ga", 0.3594, 0.5007, 0.9398], ["O", 0.5977, 0.6114, 0.6663], ["Ga", 0.1695, 0.8477, 0.7266], ["O", 0.3184, 0.1665, 0.6145], ["O", 0.4921, 0.4873, 0.9668], ["O", 0.8677, 0.2162, 0.7457], ["O", 0.8262, 0.1638, 0.6179], ["O", 0.294, 0.4784, 0.6673], ["Ga", 0.562, 0.8595, 0.7577], ["O", 0.5068, 0.5127, 0.6174], ["O", 0.7601, 0.6173, 0.8649], ["Ga", 0.4519, 0.6222, 0.6445], ["O", 0.34, 0.1717, 0.9653], ["Ga", 0.3229, 0.8151, 0.95], ["O", 0.468, 0.6777, 0.7763], ["O", 0.5195, 0.6482, 0.9192], ["O", 0.6736, 0.8452, 0.9659], ["O", 0.075, 0.6646, 0.864], ["Ga", 0.6243, 0.2021, 0.8485], ["Ga", 0.4426, 0.1869, 0.7211], ["Sr", 0.9982, 0.3316, 0.9244], ["O", 0.5856, 0.2474, 0.7497], ["O", 0.4752, 0.0858, 0.6946], ["Ga", 0.1134, 0.7456, 0.9001], ["O", 0.006, 0.8013, 0.7038], ["Ga", 0.164, 0.1755, 0.6307], ["O", 0.1596, 0.328, 0.6158], ["Sr", 0.9006, 0.3665, 0.6618], ["O", 0.173, 0.8171, 0.618], ["O", 0.4965, 0.9803, 0.9643], ["Sr", 0.5101, 0.4555, 0.8812], ["Ga", 0.8379, 0.7911, 0.844], ["O", 0.6913, 0.0505, 0.6712], ["O", 0.7037, 0.9992, 0.9121], ["O", 0.5939, 0.8818, 0.72], ["Ga", 0.5074, 0.9302, 0.6929], ["O", 0.335, 0.6594, 0.9654], ["O", 0.636, 0.0412, 0.8519], ["Ga", 0.8219, 0.5008, 0.9436], ["O", 0.1235, 0.6079, 0.67], ["O", 0.0092, 0.0053, 0.6169], ["Ga", 0.5447, 0.5506, 0.7037], ["O", 0.6599, 0.3341, 0.9667], ["Sr", 0.4722, 0.1676, 0.6489], ["Ga", 0.68, 0.9358, 0.8752], ["O", 0.4782, 0.9501, 0.7768], ["O", 0.5097, 0.7545, 0.8675], ["O", 0.3047, 0.7981, 0.9114], ["O", 0.3017, 0.7992, 0.7127], ["O", 0.3479, 0.1497, 0.7966], ["O", 0.8114, 0.5462, 0.6666], ["O", 0.7596, 0.8595, 0.818], ["Ga", 0.6725, 0.0007, 0.9488], ["O", 0.7092, 0.6185, 0.7247], ["O", 0.0804, 0.2608, 0.707], ["O", 0.1726, 0.6492, 0.8079]]}, "definitions": "The barrier for holes is the channel's valence edge less the insulator's, and that for electrons is the insulator's conduction edge less the channel's. By our own rule, the glass's valence edge passes over one filled level for every 20 anions, which in oxides usually puts it 0.2 to 0.7 eV under the highest, and with nitrogen can put it further. Its conduction edge passes over up to as many empty levels that are spread over fewer than ten atoms.", "run_times": ["r²SCAN and HSE06 on the channel's crystal (8 atoms): 8 s on 16 vCPUs (Intel Xeon).", "melt, quench and vibrations of the glass with PET-MAD, 6 runs (120 atoms): 3,420 to 3,560 s each on 4 vCPUs (AMD EPYC).", "r²SCAN relaxation of the glass in the DFT code, 6 runs (120 atoms): 211 to 1,237 s each on 16 vCPUs (AMD EPYC).", "levels of the glass in the DFT code, once with HSE06 and twice with dielectric-dependent PBE0, 6 runs (120 atoms): 498 to 1,607 s each on 16 vCPUs (AMD EPYC, Intel Xeon).", "melt and quench of the insulator on the channel with PET-MAD, 10 runs (288 atoms): 855 to 1,769 s each on 16 vCPUs (AMD EPYC, Intel Xeon).", "r²SCAN relaxation of the stack in the DFT code, 10 runs (384 atoms): 223 to 893 s each on 16 vCPUs (AMD EPYC, Intel Xeon)."]}